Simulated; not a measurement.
{"formula": "Ti6Mn5Rh", "space_group": "Immm", "property": "electric field gradients and quadrupole couplings", "method": {"name": "r²SCAN", "program": "dft", "known_error": "In our tests on 74 crystals, none a known magnet or with a U, 83 quadrupole couplings lay typically 10% from the measured ones, but small ones can be far off, and in four salts with nearly degenerate d orbitals Fe's Mössbauer splittings were mostly 1.6 to 3 times too large."}, "notes": ["The gradients are for atoms at rest. Vzz is the tensor's principal value of largest size. A coupling is the size of eQVzz/h, for the isotope's tabulated quadrupole moment Q (Stone, IAEA, INDC(NDS)-0833, 2021). A site's number counts its element's sites in the structure's order.", "The gradients are those of the magnetic state, whose order, uneven filling of the orbitals or slight distortion can give a site a gradient or an asymmetry that the structure's symmetry forbids. Where it makes a site's atoms differ, the largest is given. An NQR line leaves out the hyperfine field of that order, which would split it.", "The remaining notes are on the crystal's structure and ground state.", "r²SCAN can give a metal moments that are too large, or that the real one lacks, and can choose the wrong order."], "caution": "Some of these results are doubtful; see the notes after them.", "structure": {"cell": {"a": 4.275, "b": 6.047, "c": 12.751}, "sites": [["Ti", "4g", 0, 0.2449, 0], ["Ti", "8l", 0, 0.2526, 0.3309], ["Mn", "2b", 0, 0.5, 0.5], ["Mn", "4i", 0, 0, 0.1655], ["Mn", "4j", 0.5, 0, 0.331], ["Rh", "2c", 0.5, 0.5, 0]], "relaxed_in": "r²SCAN", "starting_structure": "a guess, made by putting other elements into another crystal's structure, and relaxing or resizing it with learned potentials"}, "values": {"sites": {"Ti1": {"Vzz_1e21_V_per_m2": 0.04, "asymmetry": 0.42, "isotope": "49Ti", "quadrupole_coupling_size_MHz": 0.261, "highest_NQR_line_MHz": 0.055}, "Ti2": {"Vzz_1e21_V_per_m2": -0.14, "asymmetry": 0.91, "isotope": "49Ti", "quadrupole_coupling_size_MHz": 0.845, "highest_NQR_line_MHz": 0.165}, "Mn1": {"Vzz_1e21_V_per_m2": 1.62, "asymmetry": 0.28, "Vzz_axis": "along b", "isotope": "55Mn", "quadrupole_coupling_size_MHz": 12.9, "highest_NQR_line_MHz": 3.82}, "Mn2": {"Vzz_1e21_V_per_m2": -0.14, "asymmetry": 0.46, "Vzz_axis": "along b", "isotope": "55Mn", "quadrupole_coupling_size_MHz": 1.11, "highest_NQR_line_MHz": 0.321}, "Mn3": {"Vzz_1e21_V_per_m2": -1.0, "asymmetry": 0.15, "Vzz_axis": "along b", "isotope": "55Mn", "quadrupole_coupling_size_MHz": 7.98, "highest_NQR_line_MHz": 2.38}, "Rh": {"Vzz_1e21_V_per_m2": 0.82, "asymmetry": 0.96}}}, "ground_state": {"method": "r²SCAN", "program": "dft", "energy_above_hull_meV_per_atom": 6, "magnetic_order": "ferrimagnetic"}, "notes_on_the_results": {"notes": ["At Mn2, a coarser mesh of k-points changes the gradient by 28%.", "By Löwdin's projections, Mn1's d orbitals hold 5.97 electrons, and dxy + dx²−y² − (dxz + dyz)/2 − dz² is −0.04, with z along the axis of Vzz; Mn2's d orbitals hold 5.94 electrons, and dxy + dx²−y² − (dxz + dyz)/2 − dz² is −0.01, with z along the axis of Vzz; Mn3's d orbitals hold 5.98 electrons, and dxy + dx²−y² − (dxz + dyz)/2 − dz² is +0.01, with z along the axis of Vzz. These counts move charge from anions to cations, so they compare only between sites with like neighbours, and to about 0.03 electron. A positive imbalance makes Vzz more positive, but uneven p orbitals, which aren't counted, often outweigh it.", "At Ti1, Ti2 and Rh, a coarser mesh of k-points may change the gradient by up to a quarter, or by 0.04 × 10²¹ V/m² where it is small.", "Where the asymmetry is near 1, Vzz's sign and axis say little."]}, "run_times": {"this_property": ["r²SCAN single point with electric field gradients, 2 runs (12 atoms, spin-polarised): 46 s (540 k-points) and 3.1 min (1,125 k-points) on 16 vCPUs (AMD EPYC).", "r²SCAN single point (12 atoms, 540 k-points, spin-polarised): 53 s on 16 vCPUs (AMD EPYC).", "Together these used 76 vCPU-minutes."]}}